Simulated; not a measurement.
{"formula": "SrLa2Br8", "space_group": "C2/m", "property": "relaxed structure and formation energy", "method": {"name": "r²SCAN+rVV10", "program": "dft", "known_error": "On layered crystals in our tests, it missed measured formation enthalpies by 0.08 eV per atom and volumes by 1.9% on average. Its competing phases and elements may have used any of our builds. Put on one zero, their energies agreed within 0.13 meV per atom in nine of ten, but about one magnetic run in fifty ended in another state."}, "notes": ["The hull is built from a list of measured and predicted phases of these elements, in the same method. Most of those were relaxed by a learned potential and then loosely by DFT, which in a few left the potential's cell as it was.", "A label such as Br1 counts that element's sites, in the structure's order.", "Our list of phases has no other structure of this formula, so none was compared.", "The gap of a halide in r²SCAN+rVV10 is typically 25 to 35% too narrow, by our tests."], "structure": {"cell": {"a": 21.577, "b": 4.335, "c": 7.705, "beta": 88.86}, "sites": [["Sr", "2a", 0, 0, 0], ["La", "4i", 0.3377, 0, 0.6692], ["Br", "4i", 0.1083, 0, 0.5479], ["Br", "4i", 0.1426, 0, 0.0433], ["Br", "4i", 0.2658, 0, 0.3144], ["Br", "4i", 0.4793, 0, 0.7399]], "relaxed_in": "r²SCAN+rVV10", "before_relaxation": {"source": "a calculated one from the Alexandria database", "space_group": "C2/m", "cell": {"a": 22.708, "b": 4.341, "c": 8.462, "beta": 95.83}, "sites": [["Sr", "2a", 0, 0, 0], ["La", "4i", 0.3398, 0, 0.6631], ["Br", "4i", 0.1137, 0, 0.5268], ["Br", "4i", 0.1364, 0, 0.0665], ["Br", "4i", 0.2596, 0, 0.3317], ["Br", "4i", 0.4796, 0, 0.7515]]}}, "values": {"formation_energy_eV_per_atom": -2.282, "energy_above_hull_meV_per_atom": 52, "cohesive_energy_eV_per_atom": 4.31, "band_gap_eV": 3.5, "gap_is_direct": false, "least_direct_gap_eV": 3.52, "density_g_per_cm3": 4.63, "volume_Å3_per_atom": 32.75, "magnetic_order": "none", "dimensions_of_bonding": 2, "is_polar": false, "nearest_neighbours_Å": {"La–Br": 2.96, "Sr–Br": 2.99}, "neighbours": {"Sr": "6 Br (4 at 2.99 and 2 at 3.10 Å) [SrBr₆ octahedron, angles 76 to 104°]", "La": "8 Br at 2.96 to 3.17 Å", "Br1": "2 La at 2.96 Å (94° apart)", "Br2": "1 Sr at 3.10 Å and 2 La at 3.13 Å", "Br3": "3 La (2 at 3.11 and 1 at 3.17 Å)", "Br4": "2 Sr at 2.99 Å and 1 La at 3.12 Å"}, "lowest_mixture_of_other_formulas": [{"formula": "LaBr3", "space_group": "P6_3/m", "share_of_atoms": 0.727, "formation_energy_eV_per_atom": -2.301, "structure_is_from": "the Materials Project"}, {"formula": "SrBr2", "space_group": "P4/n", "share_of_atoms": 0.273, "formation_energy_eV_per_atom": -2.424, "structure_is_from": "the Materials Project"}], "energy_above_that_mixture_meV_per_atom": 52}, "notes_on_the_results": {"notes": ["DFT reaches this structure both by itself and after a learned potential has taken the relaxation's first steps. No distortion of lower symmetry was looked for, except any that an order of spins or orbitals brings, so the crystal may be unstable against one.", "Through its 6 Br, Sr shares edges with 2 Sr and 4 La. Through its 8 Br, La shares faces with 2 La, and edges with 2 Sr and 2 La.", "The strongest bonds, judged by their lengths, form layers, and the shortest contact between those is Br–Br at 3.79 Å.", "The formation energy is relative to fcc Sr (ferromagnetic in r²SCAN+rVV10, unlike the real metal; the moments lower that metal by about 8 meV per Sr atom), double hcp La and solid Br₂.", "No moments survive from a start with parallel spins.", "The band gap is indirect, from Γ to the zone-boundary point k = (1, 0, 0). At their nearest, the two edges' k-points lie 0.29 Å⁻¹ apart. The least direct gap lies at Γ. Here k is in the reciprocal axes of the conventional cell."]}, "run_times": {"relaxation_and_ground_state": ["The learned potential PET-MAD, first guess at the structure, which DFT may not use (11 atoms): 11 s on 4 vCPUs (Intel Xeon).", "r²SCAN+rVV10 single point, 2 runs (11 atoms, 36 k-points, spin-polarised): 19 to 20 s each on 4 vCPUs (Intel Xeon).", "r²SCAN+rVV10 relaxation, 4 runs (11 atoms): from 7 s (25 k-points, 2 steps) to 15 s (36 k-points, 8 steps) on 16 vCPUs (Intel Xeon), summing to 44 s.", "r²SCAN+rVV10 single point with band energies (11 atoms, 36 k-points, bands at 63 k-points): 7 s on 16 vCPUs (Intel Xeon).", "r²SCAN+rVV10 single point with band energies (11 atoms, 36 k-points, bands at 10 k-points): 12 s on 4 vCPUs (Intel Xeon).", "Together these used 18 vCPU-minutes."]}}